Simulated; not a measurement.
{"formula": "Ba3UVS6", "space_group": "R-3c", "property": "lattice thermal conductivity", "of": {"temperature_K": 300}, "method": {"name": "the phonons' Boltzmann equation with three-phonon, four-phonon and isotope scattering but none by spins, and wave-like tunnelling between branches, on forces from r²SCAN+rVV10", "program": "The DFT code, phono3py 4.13 and FourPhonon 1.3, with our own scripts for the force constants", "known_error": "In our test of r²SCAN near 300 K on 44 crystals that are bonded in three dimensions, it lay typically 13% above single crystals' measured values and 50% above polycrystals', and one in ten was off by a factor of 2. None of those was a metal or a magnet, or held hydrogen."}, "notes": ["The crystal is taken as perfectly ordered, and any mixing of its elements on one kind of site, as in a solid solution, would usually lower the conductivity, and greatly if their masses differ widely.", "The conductivity is a mean over directions, for the perfect lattice as it is at 0 K, whether or not that survives to this temperature.", "The strongest bonds set the cubic forces' share, which says little of a loosely held atom.", "The carriers' medians are weighted by the heat that each mode carries, and that of the free path needn't be the product of the other two. These medians follow whichever modes still carry the heat, so more scattering can raise them.", "Branches are counted from the lowest at each wavevector.", "The phonons' mesh has 375 wavevectors, and a listed mode's share of the heat is that of all its equivalent wavevectors together. The modes nearest Γ also stand for the longer waves that the mesh misses, so their shares, and those of the lowest frequencies, depend on the mesh.", "Tunnelling between branches is in the conductivity, and is left out of the shares of the heat and of the medians.", "The heat capacity and the diffusivity too are the vibrations' alone.", "Wavevectors q are in the reciprocal axes of the conventional cell.", "The vibrations are calculated without spin–orbit coupling, which can shift them with such heavy atoms.", "The remaining notes are on the crystal's structure and ground state.", "A partly filled 5f shell has several states in r²SCAN, and a calculation can end in one that is up to 0.1 eV per atom above the lowest, with another gap and another ranking of the magnetic orders.", "The ground state's moments on uranium are the spins alone, without the orbital moments that spin–orbit coupling brings. The real moments on uranium, and their order, may be quite different, or they may vanish.", "r²SCAN puts the filled 5f levels of uranium too high and the empty ones too low, so the real gap may be much wider than r²SCAN's.", "r²SCAN+rVV10 can choose the wrong magnetic order, or give one to a crystal that really has none."], "caution": "Some of these results are doubtful; see the notes after them.", "values": {"conductivity_W_per_m_K": 1.9, "conductivity_by_axis_W_per_m_K": {"a": 1.7, "b": 1.7, "c": 2.4}, "isotopically_pure_conductivity_W_per_m_K": 1.9, "conductivity_in_100_nm_grains_W_per_m_K": 1.3, "conductivity_by_axis_within_one_100_nm_grain_W_per_m_K": {"a": 1.1, "b": 1.1, "c": 1.6}, "frequency_below_which_heat_is_carried_in_100_nm_grains_cm-1": {"50%": 47, "90%": 117}, "percent_of_heat_by_the_lowest_three_branches_in_100_nm_grains": 63, "lattice_thermal_diffusivity_mm2_per_s": 1.3, "isochoric_heat_capacity_MJ_per_m3_K": 1.51, "heat_carriers": {"median_free_path_nm": 41, "median_speed_km_per_s": 2.4, "median_lifetime_ps": 14, "percent_of_heat_capacity_that_carries_half_the_heat": 0.44}, "frequency_below_which_heat_is_carried_cm-1": {"50%": 35, "90%": 96}, "percent_of_heat_by_frequency_cm-1": {"0 to 20": 13, "20 to 40": 44, "40 to 60": 21, "60 to 80": 6, "80 to 100": 7, "100 to 120": 3, "120 to 140": 1, "140 to 160": 2, "over 160": 4}, "percent_of_heat_by_branch": {"1": 20, "2": 26, "3": 29, "4": 3, "5": 3, "6": 1, "7 to 66": 18}, "modes_that_carry_the_most_heat": [{"branch": 3, "at": "q = (1/5, 0, 0)", "equivalent_wavevectors": 6, "frequency_cm-1": 27, "speed_km_per_s": 4.1, "lifetime_ps": 36, "percent_of_heat": 8.1}, {"branch": 3, "at": "q = (0, 0, 1/5)", "equivalent_wavevectors": 2, "frequency_cm-1": 24, "speed_km_per_s": 4.9, "lifetime_ps": 68, "percent_of_heat": 5.6}, {"branch": 1, "at": "q = (1/5, 0, 0)", "equivalent_wavevectors": 6, "frequency_cm-1": 15, "speed_km_per_s": 2.3, "lifetime_ps": 66, "percent_of_heat": 4.8}, {"branch": 2, "at": "q = (0, 1/5, 1/5)", "equivalent_wavevectors": 6, "frequency_cm-1": 22, "speed_km_per_s": 2.6, "lifetime_ps": 52, "percent_of_heat": 3.8}, {"branch": 3, "at": "q = (1/5, 0, 1/5)", "equivalent_wavevectors": 6, "frequency_cm-1": 36, "speed_km_per_s": 4.3, "lifetime_ps": 18, "percent_of_heat": 3.5}, {"branch": 2, "at": "q = (1/5, 0, 1/5)", "equivalent_wavevectors": 6, "frequency_cm-1": 22, "speed_km_per_s": 2.6, "lifetime_ps": 48, "percent_of_heat": 3.4}, {"branch": 2, "at": "q = (1/5, 0, 0)", "equivalent_wavevectors": 6, "frequency_cm-1": 17, "speed_km_per_s": 2.6, "lifetime_ps": 37, "percent_of_heat": 3.4}, {"branch": 3, "at": "q = (0, 1/5, 1/5)", "equivalent_wavevectors": 6, "frequency_cm-1": 35, "speed_km_per_s": 4.2, "lifetime_ps": 15, "percent_of_heat": 2.8}], "heat_capacity_weighted_anharmonic_linewidth_percent_of_frequency": 2.2, "cubic_forces_at_classical_thermal_displacements_percent_of_harmonic": 18, "four_phonon_percent_of_heat_carrying_phonons_scattering": 4, "tunnelling_percent_of_conductivity": 9}, "structure": {"cell": {"a": 12.01, "c": 13.556}, "sites": [["Ba", "18e", 0.3779, 0, 0.25], ["U", "6a", 0, 0, 0.25], ["V", "6b", 0, 0, 0], ["S", "36f", 0.0247, 0.1782, 0.3855]], "relaxed_in": "r²SCAN+rVV10", "starting_structure": "a guess, made by putting other elements into another crystal's structure, and relaxing or resizing it with learned potentials"}, "ground_state": {"method": "r²SCAN+rVV10", "program": "dft", "energy_above_hull_meV_per_atom": 0, "magnetic_order": "antiferromagnetic"}, "notes_on_the_results": {"notes": ["The force constants were fitted to the forces in 32 randomly displaced supercells, with Born charges found by perturbation theory with PBEsol+U, on the crystal as relaxed in that, with a U of 4 eV on uranium and 2.4 eV on V.", "The forces are those of the antiferromagnetic state that was calculated, at 0 K. Its spins then have less symmetry than the crystal, so the fit averages the force constants over their domains, and misses the harmonic forces by 1.2%. Heat that the spins carry is left out, and so is their scattering of phonons. That scattering would lower the lattice's part, above all where the spins are disordered. In our test at 300 K, MnF₂, MnO and MnTe, and NiO and Fe₂O₃ with a U, came out at 0.7 to 1.4 times their measured conductivities, but Cr₂O₃ at 3.4 times.", "The conductivity would be 4% higher without four-phonon scattering, and unchanged in the relaxation-time approximation.", "Our own correction for the longest sound waves, which phono3py's mesh samples poorly, gives 16% of the conductivity.", "The grains' walls are taken to scatter every phonon. The conductivity in grains includes 0.17 W/(m K) of tunnelling, which was calculated again with the walls' scattering added to the modes' widths. The values by axis within one grain include tunnelling.", "Tunnelling isn't calculated again for the mean values without four-phonon scattering and with one isotope of each element, but is held at 0.17 W/(m K).", "By the fitted force constants, the lowest optical mode at Γ is 58 cm⁻¹, with 65% of its kinetic energy on U and 25% on Ba; and the lowest mode of the waves that double the cell, at q = (1/2, 0, 1/2), is 43 cm⁻¹, moving the atoms mostly perpendicular to c, with 44% of its kinetic energy on Ba, 38% on U and 15% on S. A mode can be low because its atoms are heavy, so these shares needn't show which atom is held most loosely.", "The fitted force constants give no imaginary phonon.", "Its stability wasn't tested further by a spectrum from frozen waves.", "The remaining notes are on the crystal's structure and ground state.", "A distortion to a lower symmetry shifts atoms by up to 0.02 Å, which is averaged out in the structure that is given.", "The ground state's band edges weren't searched for again with spin–orbit coupling, so its gap with that may be too wide."]}, "run_times": {"this_property": ["Drawing of randomly displaced supercells: 3 s on 4 vCPUs (AMD EPYC).", "r²SCAN+rVV10 single point, 25 runs (spin-polarised): from 3.0 min (220 atoms, 1 k-point) to 31 min (176 atoms, 2×2×2 k-mesh) on 16 vCPUs, summing to 7.4 h.", "r²SCAN+rVV10 single point, 11 runs (spin-polarised): from 9.9 min (176 atoms, 2×2×2 k-mesh) to 37 min (220 atoms, 2×2×2 k-mesh) on 32 vCPUs (Intel Xeon), summing to 3.9 h.", "PBEsol+U single point, 3 runs (44 atoms, spin-polarised): from 25 s (12 k-points) to 64 s (40 k-points) on 16 vCPUs, summing to 2.4 min.", "PBEsol+U search for the lowest filling of the orbitals (44 atoms, 4 k-points, spin-polarised, light settings): 3.6 min on 16 vCPUs (AMD EPYC).", "PBEsol+U relaxation (44 atoms, 12 k-points, spin-polarised, 6 steps): 2.2 min on 16 vCPUs (AMD EPYC).", "PBEsol+U single point with band energies, 3 runs (44 atoms, 40 k-points, spin-polarised): from 49 s (bands at 11 k-points) to 4.9 min (bands at 36 k-points) on 16 vCPUs, summing to 7.6 min.", "PBEsol+U DFPT permittivity and Born charges with their ground state (44 atoms, 16 k-points, 128-point k-mesh for the field's response in a reduced basis, spin-polarised): 25 min on 32 vCPUs (Intel Xeon).", "phono3py and FourPhonon, phonon Boltzmann transport with three-phonon scattering and randomly sampled four-phonon processes, after a fit of force constants to given forces (22 atoms, 375 three-phonon q-points): 4.9 min on 16 vCPUs (Intel Xeon).", "Together these used 262 vCPU-hours."]}}